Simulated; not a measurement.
{"formula": "Ca3Al3TaSi2O14", "space_group": "P321", "property": "Seebeck coefficient against doping and temperature", "of": {"carriers": "holes"}, "method": {"name": "Boltzmann equation at a constant relaxation time, on r²SCAN's bands with spin–orbit coupling", "program": "The DFT code and BoltzTraP2 26.3.1", "known_error": "In our only tests with gaps over 1 eV in r²SCAN, on three oxides and TiCoSb, whose gaps reach 2.2 eV, it fell short of all 14 measured coefficients, typically by a third."}, "notes": ["BoltzTraP2 interpolated the bands from 53 k-points that symmetry leaves distinct, and misses further points near the edges by about 3 meV.", "Each mass is that of one parabolic band with as many holes and the same conductivity or Seebeck coefficient.", "The values without an axis are for grains of all orientations side by side.", "While one sign of carrier conducts, the coefficient depends on how the relaxation time changes with energy, and not on its length. The second set of values has scattering in proportion to the density of states, which in doped crystals missed measurements by more, nearly always falling short, and sometimes had the wrong sign.", "Doping only moves the Fermi level in the static crystal's bands, which is crude at 10²¹ per cm³. Phonon drag and polarons are left out, and whether the crystal can be so doped or so heated isn't calculated.", "The remaining notes are on the crystal's structure and ground state.", "In a wide-gap oxide of Ti, V, Nb, Ta, Mo or W, the gap in r²SCAN is typically 0 to 15% below the measured edge of absorption, by our tests."], "caution": "Some of these results are doubtful; see the notes after them.", "values": {"net_doping_per_cm3": [1e+18, 1e+19, 1e+20, 1e+21], "seebeck_coefficient_microvolt_per_K": {"300 K": [752, 554, 359, 175], "600 K": [816, 618, 420, 222], "900 K": [849, 651, 452, 254]}, "seebeck_coefficient_with_scattering_by_density_of_states_microvolt_per_K": {"300 K": [633, 435, 244, 100], "600 K": [758, 559, 362, 175], "900 K": [809, 611, 413, 218]}, "seebeck_coefficient_by_axis_microvolt_per_K": {"a": {"300 K": [696, 498, 304, 127], "600 K": [799, 601, 403, 213], "900 K": [857, 659, 461, 267]}, "c": {"300 K": [776, 578, 381, 189], "600 K": [821, 623, 424, 224], "900 K": [847, 649, 450, 250]}}, "conductivity_over_relaxation_time_1e18_per_ohm_m_s": {"300 K": [0.0055, 0.055, 0.54, 4.7], "600 K": [0.0035, 0.035, 0.35, 3.2], "900 K": [0.0026, 0.026, 0.26, 2.5]}, "conductivity_over_relaxation_time_by_axis_1e18_per_ohm_m_s": {"a": {"300 K": [0.0025, 0.025, 0.23, 1.6], "600 K": [0.0012, 0.012, 0.11, 0.99], "900 K": [0.00085, 0.0084, 0.084, 0.79]}, "c": {"300 K": [0.012, 0.12, 1.2, 11], "600 K": [0.0082, 0.082, 0.82, 7.8], "900 K": [0.0062, 0.062, 0.62, 5.9]}}, "fermi_level_below_the_valence_band_top_eV": {"300 K": [-0.15, -0.09, -0.03, 0.03], "600 K": [-0.38, -0.26, -0.14, -0.02], "900 K": [-0.63, -0.45, -0.27, -0.08]}, "conductivity_mass_in_electron_masses": {"300 K": [5.1, 5.1, 5.2, 6.1], "600 K": [8.0, 8.0, 8.1, 8.7], "900 K": [11, 11, 11, 11]}, "seebeck_mass_in_electron_masses": {"300 K": [7.4, 7.4, 7.5, 7.7], "600 K": [6.1, 6.1, 6.1, 5.8], "900 K": [5.2, 5.2, 5.2, 5.0]}, "highest_power_factor_over_relaxation_time_1e10_W_per_m_K2_s": {"300 K": 14, "600 K": 16, "900 K": 16}, "doping_at_that_power_factor_per_cm3": {"300 K": 9e+20, "600 K": 1e+21, "900 K": 1e+21}, "seebeck_coefficient_at_that_power_factor_microvolt_per_K": {"300 K": 181, "600 K": 222, "900 K": 254}, "gap_of_these_bands_eV": 5.22}, "structure": {"cell": {"a": 8.019, "c": 4.909}, "sites": [["Ca", "3e", 0.4231, 0, 0], ["Al", "3f", 0.7428, 0, 0.5], ["Ta", "1a", 0, 0, 0], ["Si", "2d", "1/3", "2/3", 0.4559], ["O", "2d", "1/3", "2/3", 0.7814], ["O", "6g", 0.0917, 0.2269, 0.7586], ["O", "6g", 0.1551, 0.6834, 0.3198]], "relaxed_in": "r²SCAN", "starting_structure": "a calculated one from the Materials Cloud three-dimensional crystals database, as copied in the data set Massive Atomic Diversity"}, "ground_state": {"method": "r²SCAN", "program": "dft", "energy_above_hull_meV_per_atom": 13, "magnetic_order": "none"}, "notes_on_the_results": {"notes": ["The holes are so heavy that they may hop rather than move in bands, which the calculation assumes.", "The bands have a gap of 5.22 eV, against a gap of 5.28 eV without spin–orbit coupling.", "Within 0.3 eV of their top, the valence bands have maxima at a point near k = (0, 0, 0.32) (2 valleys), at M (one valley, 0.05 eV lower), at A (one valley, 0.09 eV lower), at H (2 valleys, 0.11 eV lower) and further off at other points. Here k is in the reciprocal axes of the conventional cell. Valleys with a barrier of under 15 meV between them count as one.", "The highest power factor is sought among the dopings of 10¹⁷ to 10²¹ per cm³ that give the coefficient the carriers' own sign, and leave the Fermi level within 0.5 eV of the gap. At 600 and 900 K it is still rising at one of those limits."]}, "run_times": {"this_property": ["r²SCAN+SOC single point with band energies, 2 runs (23 atoms, 36 k-points): 37 s (bands at 27 k-points) and 50 s (bands at 66 k-points) on 16 vCPUs (AMD EPYC).", "BoltzTraP2, band interpolation and Boltzmann transport (23 atoms, 34 bands, 53 irreducible k-points): 8 s on 4 vCPUs (Intel Xeon).", "BoltzTraP2, band interpolation and search for valleys (23 atoms, 34 bands, 53 irreducible k-points): 2 s on 4 vCPUs (Intel Xeon).", "Together these used 24 vCPU-minutes."]}}